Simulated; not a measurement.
{"fragment": "SiHN(C(CH3)(NCH(CH3)2))(CH(CH3)2)", "formula": "SiC8H18N2", "face": "NiSi(111)", "about": "Part of a network of reactions for the thermal atomic layer deposition of NiSi on itself. The slab was cut from the crystal at rev-vdW-DF2's lattice (a = 5.156, b = 3.364, c = 5.600 Å), and is 8.2 Å thick, with its lowest 57% of atoms held and Ni and Si outermost. In rev-vdW-DF2 it had the lowest surface energy, by only 1 to 3%, of 39 endings of 9 low-index faces that aren't polar, each in its smallest cell, at chemical potentials midway between those of the film's equilibria with its two neighbouring solids. In rev-vdW-DF2's tests of this slab with Cl, CO and an adatom, a finer k-mesh than the energies' moved an energy of adsorption by up to 0.01 eV (0.8%), a wider cell (where the site was the same) by 0.009 eV (0.7%), and more held layers by 0.03 eV (2.3%), where the percentages are of those energies' mean size.", "method": "Plane-wave PAW DFT. rev-vdW-DF2 made the structures and vibrations, from starts that learned potentials proposed, and r²SCAN+rVV10, optB88-vdW and RPBE are single points on those structures. optB88-vdW is close kin to rev-vdW-DF2, so their agreement shows little, and RPBE has no dispersion, so it binds large fragments too weakly. A star marks what is adsorbed. Each fragment is alone in its cell on a clean face, where a film that grows is crowded and rough. Energies are electronic, with no zero-point energy unless they say so. The slab is Ni56Si64, with its lowest 68 atoms held, in a cell of 1.54 nm² by 27.5 Å, with a dipole correction. Its k-mesh is 2×2 shifted for structures and 3×3 shifted for energies, which are extrapolated from a Gaussian smearing of 0.2 eV. Each energy had a search for lower electronic states. rev-vdW-DF2's also tested for a magnet, and the other methods have spin only where it found one. Free molecules and solids were relaxed in rev-vdW-DF2 too, in cells and meshes of their own, and each method has one cutoff for them and the slab. Atoms count as bonded within 1.22 times the sum of their covalent radii plus 0.1 Å, and hollows of different stacking aren't told apart. Wavenumbers are with the slab held still, so by the reduced mass the stretch of a bond to one of its atoms is too low, by up to about half where that atom is much the lighter.", "search": "The learned potential PET-MAD relaxed 112 starts, which were made by docking it at random sites. It then tried 96 changes to the lowest. Another learned potential relaxed 144 more starts. DFT relaxed 4 of the proposed structures.", "known_errors": ["Against 9 binding energies of H, O and small molecules on Ru, Rh and Ir, derived from measurements, the mean absolute error was 0.33 eV (29% of the mean size) in rev-vdW-DF2, 0.49 (43%) in r²SCAN+rVV10, 0.33 (29%) in optB88-vdW and 0.29 (25%) in RPBE. In rev-vdW-DF2, all of them were too strong. RPBE's error is mostly that of NH₃ and two alkanes, which it binds too weakly or not at all. In rev-vdW-DF2, 7 differences between them of over 0.2 eV (0.61 on average) were 25% off, and 100% had the right sign. So rev-vdW-DF2 missed our pass mark (0.2 eV and 25%, with differences under 50% off and 85% right in sign). Trends between faces are barely tested. No measured case had a halogen, a precursor or a large ligand, or was on Mo or a compound.", "A random 75 early fragments were searched again, about three times as hard and from another seed. In rev-vdW-DF2 that found a state over 0.1 eV lower (3% of a mean formation energy) in 6 of them, by at most 0.8 eV. The larger ones among them had had about 50 to 65 starts on PET-MAD, where later ones have 112."], "first_starts_that_became_something_else_on_PET-MAD": {"[CH3][CH]([CH3])[N]1[SiH]2[N]([CH]([CH3])[CH3])[C]12[CH3]*": 8, "SiN(C(CH3)(NCH(CH3)2))(CH(CH3)2)* + H*": 7, "iPr-amd* + SiH*": 6, "cyclo[C(CH3)N(CH(CH3)2)SiN(CH(CH3)2)]* + H*": 2, "others": 4}, "formation_energy_eV": {"reaction": "8 CH4(g) + 2 NH3(g) + SiH4(g) → SiHN(C(CH3)(NCH(CH3)2))(CH(CH3)2)* + 12 H2(g)", "rev-vdW-DF2": 4.33, "r²SCAN+rVV10": 4.9, "optB88-vdW": 4.29, "RPBE": 7.91, "range": "3.62 eV, 68% of their mean size (0.61 eV without RPBE)", "signs": "agree"}, "in_rev-vdW-DF2": {"bonded": "N to 1 Si; Si to 1 Ni and 3 Si", "bonds_to_the_slab_Å": {"N6–Si(s)": [1.89], "Si18–Ni(s)": [2.25], "Si18–Si(s)": [2.33, 2.62, 2.89]}, "own_bonds_Å": {"C1–C5": 1.51, "C5–N6": 1.34, "N6–C7": 1.51, "C7–C9": 1.54, "C7–C13": 1.53, "C5–N17": 1.35, "N17–Si18": 1.84, "Si18–H19": 1.55, "N17–C20": 1.5, "C20–C22": 1.53, "C20–C26": 1.53}, "bader_charge_e": -0.23, "bader_charges_e": {"C1": 0.02, "C5": 1.0, "N6": -1.35, "C7": 0.29, "C9": 0.01, "C13": 0.01, "N17": -1.37, "Si18": 1.23, "C20": 0.32, "C22": 0.01, "C26": 0.02}, "work_function_eV": {"clean": 4.92, "with_it": 3.57}, "d_band_centre_of_the_bonded_atoms_when_clean_eV": -2.01, "largest_move_of_a_slab_atom_Å": 0.79, "poses_and_their_eV_above_it_on_the_structures_mesh": [["N to 1 Si; Si to 1 Ni and 3 Si", 0.0], ["N to 1 Si; Si to 1 Ni and 3 Si", 0.06], ["C to 1 Si; N to 2 Si; Si to 1 Ni and 2 Si", 0.35], ["N to 1 Si; Si to 1 Ni and 1 Si", 0.43]], "structure_Å": "C1 0.00 0.00 4.29; H2 -0.88 -0.29 4.89; H3 0.12 1.08 4.37; H4 0.89 -0.46 4.75; C5 -0.13 -0.44 2.85; N6 -0.25 0.49 1.89; C7 -0.56 1.93 2.23; H8 -0.73 2.36 1.23; C9 0.61 2.74 2.81; H10 0.62 2.80 3.91; H11 1.58 2.34 2.47; H12 0.54 3.78 2.44; C13 -1.87 2.12 2.99; H14 -2.67 1.50 2.56; H15 -1.79 1.89 4.07; H16 -2.18 3.17 2.89; N17 -0.08 -1.76 2.60; Si18 -0.06 -2.52 0.92; H19 0.33 -3.97 1.30; C20 0.04 -2.74 3.73; H21 -0.16 -2.18 4.65; C22 -1.05 -3.82 3.67; H23 -0.88 -4.55 2.87; H24 -1.05 -4.37 4.62; H25 -2.04 -3.37 3.53; C26 1.46 -3.30 3.83; H27 1.71 -3.92 2.95; H28 2.20 -2.50 3.90; H29 1.54 -3.94 4.72; Si(s) -0.14 0.23 0.03; Si(s) 1.69 -1.77 -0.41; Si(s) -2.00 -3.83 -0.27; Ni(s) -1.65 -1.53 -0.33"}, "notes_on_the_results": {"doubts": ["It moves an atom of the slab by 0.79 Å, so it doesn't simply lie on the face as that was cut."]}, "run_times": ["a search for a fragment's poses with the learned potential PET-MAD (149 atoms): 1,269 s on 16 vCPUs (AMD EPYC).", "relaxations with a learned potential, and not DFT (149 atoms): 39 s on one shared H100.", "rev-vdW-DF2 relaxation of a slab, 5 runs (120 to 149 atoms): 55 to 534 s each on 16 vCPUs (AMD EPYC, Intel Xeon).", "rev-vdW-DF2 single point on a slab, with a search for lower electronic states, 3 runs (120 to 149 atoms): 36 to 1,730 s each on 16 vCPUs (AMD EPYC, Intel Xeon).", "r²SCAN+rVV10 single point on a slab, with a search for lower electronic states, 2 runs (120 to 149 atoms): 214 to 553 s each on 16 vCPUs (AMD EPYC).", "optB88-vdW single point on a slab, with a search for lower electronic states, 2 runs (120 to 149 atoms): 69 to 85 s each on 16 vCPUs (AMD EPYC).", "RPBE single point on a slab, with a search for lower electronic states, 2 runs (120 to 149 atoms): 54 to 260 s each on 16 vCPUs (AMD EPYC, Intel Xeon).", "rev-vdW-DF2 force constants of an adsorbate by finite differences in the DFT code, 5 runs (149 atoms): 1,027 to 3,405 s each on 16 vCPUs (AMD EPYC, Intel Xeon)."]}